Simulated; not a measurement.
{"material": "amorphous Al₂Zn₂O₅ on monolayer MoS₂", "family": "amorphous insulators on monolayer channels", "design": {"channel": "MoS2", "host": "Zn", "guest": "Al", "share": 0.5, "nitrogen": 0}, "what": "one cell of amorphous Al₂Zn₂O₅", "formula": "Al30Zn30O75", "method": "Quenched from the melt with the learned potential PET-MAD, which also gave the vibrations, and relaxed with its cell in r²SCAN (our DFT code). The gap with vibrations is from one snapshot, so its difference from the gap at rest is noisy. A gap is at Γ. It passes over one filled level for every 20 anions, and up to as many empty ones that are spread over fewer than ten atoms. The optical permittivity is from r²SCAN in VASP.", "check_against_measurements": {"summary": "This method failed its check, against 20 barriers for holes by photoemission on MoS₂ and WS₂ of one or more layers. A change of insulator was 1.31 eV off (root mean square), where 0.5 was allowed and predicting no change gives 1.28. The values were 1.0 eV off, and the worst, one each of TiO₂ and ZnO, 2.5 eV. Three changes of channel on silica were 0.95 eV off, against 0.57. Six conduction edges by internal photoemission were from 0.4 eV too low to 1.4 eV too high. These figures are from before hydrogen was tethered to the anions in the melt. The channel's gap, which the barrier for electrons subtracts, is unchecked, as are the density, the permittivity and the bonds.", "properties": {}}, "caveats": ["By our own rule, a cell is partly crystallised if its cations' strongest Bragg peak is over half a perfect crystal's. Glassy ones have 0.15 to 0.4 of it, and some lie between.", "The hybrid's gaps of these glasses can miss those of real films by about 2 eV either way. Silica's is 9.9 eV against a measured 8.9 (Afanas'ev and Stesmans, 2000)."], "quench_ps": 15.0, "partly_crystallised": false, "density_g_cm3": 3.761, "optical_permittivity_zz": 2.955, "gap_ev": {"r2scan": 2.817, "hse06": 4.058, "dielectric_dependent_pbe0": 5.683, "dielectric_dependent_pbe0_with_vibrations": 5.47}, "cations": {"Al": {"anions_around": 4.133, "median_bond_angstrom": 1.765}, "Zn": {"anions_around": 3.867, "median_bond_angstrom": 1.98}}, "largest_force_left_ev_angstrom": 0.031, "structure_from_learned_potential": {"lattice_angstrom": [[12.103, 0.0, 0.0], [0.0, 12.103, 0.0], [0.0, 0.0, 12.103]], "sites_fractional": [["Al", 0.5804, 0.814, 0.1925], ["O", 0.6898, 0.523, 0.0788], ["O", 0.2831, 0.7586, 0.0251], ["Al", 0.7399, 0.7523, 0.3311], ["O", 0.5346, 0.1236, 0.3934], ["O", 0.5236, 0.9417, 0.2383], ["O", 0.2468, 0.4305, 0.2985], ["O", 0.3841, 0.942, 0.4235], ["Al", 0.9382, 0.6002, 0.3552], ["Al", 0.7576, 0.9597, 0.5001], ["O", 0.4697, 0.7377, 0.4726], ["O", 0.9371, 0.8583, 0.21], ["O", 0.4376, 0.6213, 0.7575], ["O", 0.0086, 0.709, 0.4186], ["Al", 0.992, 0.9295, 0.9399], ["O", 0.937, 0.8531, 0.8287], ["O", 0.6609, 0.2235, 0.6789], ["Al", 0.1135, 0.976, 0.521], ["Zn", 0.5448, 0.1954, 0.5481], ["O", 0.1892, 0.8503, 0.4998], ["O", 0.9602, 0.4235, 0.0539], ["O", 0.9233, 0.3109, 0.5845], ["Al", 0.053, 0.3166, 0.0165], ["Al", 0.435, 0.6513, 0.3536], ["Zn", 0.2915, 0.4416, 0.4519], ["Al", 0.4313, 0.7632, 0.7259], ["Al", 0.2742, 0.4334, 0.0194], ["Al", 0.0777, 0.5881, 0.7507], ["O", 0.0739, 0.0365, 0.8853], ["Zn", 0.5559, 0.8353, 0.9542], ["Al", 0.3372, 0.8124, 0.4774], ["O", 0.1868, 0.9204, 0.2634], ["Al", 0.1862, 0.8119, 0.6586], ["O", 0.8796, 0.5388, 0.4777], ["Zn", 0.8156, 0.7657, 0.8657], ["O", 0.3803, 0.5147, 0.959], ["Zn", 0.7476, 0.0191, 0.9506], ["O", 0.2072, 0.8252, 0.8072], ["O", 0.575, 0.7742, 0.6713], ["Al", 0.0307, 0.1542, 0.8109], ["Zn", 0.4468, 0.2381, 0.0209], ["O", 0.7126, 0.5267, 0.6384], ["Zn", 0.6827, 0.4902, 0.9272], ["Al", 0.4478, 0.9971, 0.8576], ["Zn", 0.6605, 0.9117, 0.7344], ["Zn", 0.8232, 0.5862, 0.1272], ["Zn", 0.156, 0.552, 0.2379], ["O", 0.3895, 0.1812, 0.593], ["O", 0.1153, 0.7086, 0.2063], ["O", 0.8808, 0.9629, 0.0238], ["O", 0.3028, 0.7176, 0.3628], ["Zn", 0.5849, 0.5897, 0.1676], ["Al", 0.5931, 0.7797, 0.5263], ["O", 0.3301, 0.07, 0.819], ["O", 0.7965, 0.4185, 0.8316], ["O", 0.5635, 0.0347, 0.7732], ["O", 0.7726, 0.1038, 0.4884], ["Zn", 0.2008, 0.9869, 0.802], ["O", 0.9222, 0.1115, 0.7255], ["O", 0.7845, 0.9185, 0.6359], ["O", 0.1748, 0.3584, 0.9397], ["Al", 0.6144, 0.1672, 0.8069], ["Zn", 0.3764, 0.2107, 0.75], ["O", 0.4299, 0.5854, 0.208], ["O", 0.1374, 0.2307, 0.7432], ["O", 0.1165, 0.4525, 0.7226], ["O", 0.9321, 0.6674, 0.0539], ["Zn", 0.3859, 0.6472, 0.0586], ["O", 0.6133, 0.9183, 0.4771], ["Zn", 0.9688, 0.3657, 0.2124], ["Al", 0.8113, 0.9488, 0.1547], ["Zn", 0.8333, 0.2773, 0.8826], ["O", 0.8576, 0.0379, 0.2625], ["Zn", 0.8907, 0.3782, 0.4496], ["Zn", 0.0458, 0.5552, 0.0164], ["O", 0.8703, 0.3036, 0.3178], ["O", 0.8218, 0.6422, 0.2805], ["Al", 0.424, 0.4894, 0.8222], ["O", 0.9808, 0.2405, 0.9171], ["O", 0.2127, 0.3263, 0.5205], ["O", 0.1219, 0.6822, 0.6495], ["O", 0.7273, 0.165, 0.8955], ["O", 0.0998, 0.9427, 0.6629], ["O", 0.5396, 0.3553, 0.5473], ["O", 0.1903, 0.5259, 0.086], ["O", 0.6637, 0.4868, 0.401], ["Zn", 0.9845, 0.6656, 0.5656], ["O", 0.5293, 0.7433, 0.0768], ["Al", 0.55, 0.0353, 0.1218], ["Al", 0.7356, 0.5612, 0.4956], ["Al", 0.4634, 0.2056, 0.2966], ["Zn", 0.6039, 0.6191, 0.738], ["O", 0.8091, 0.8673, 0.3984], ["Al", 0.5395, 0.4251, 0.4238], ["O", 0.1123, 0.6287, 0.8853], ["O", 0.1934, 0.088, 0.4842], ["O", 0.5823, 0.7078, 0.2933], ["Al", 0.008, 0.767, 0.1275], ["Zn", 0.2643, 0.0232, 0.3471], ["O", 0.3374, 0.3771, 0.7792], ["Al", 0.8144, 0.5347, 0.7482], ["O", 0.6904, 0.0236, 0.1039], ["O", 0.7234, 0.8303, 0.1989], ["O", 0.4892, 0.9921, 0.9984], ["Al", 0.194, 0.356, 0.7948], ["O", 0.3337, 0.8036, 0.6294], ["O", 0.7049, 0.702, 0.4767], ["O", 0.4953, 0.2227, 0.8738], ["Al", 0.9265, 0.9301, 0.3357], ["Zn", 0.3926, 0.4326, 0.2268], ["O", 0.9361, 0.5969, 0.7093], ["O", 0.4449, 0.8517, 0.8374], ["Al", 0.2822, 0.1992, 0.498], ["O", 0.4989, 0.3432, 0.3089], ["O", 0.7385, 0.6318, 0.8337], ["Zn", 0.9307, 0.9513, 0.7007], ["O", 0.3454, 0.334, 0.1006], ["O", 0.9927, 0.9762, 0.4504], ["Zn", 0.1435, 0.7782, 0.3547], ["Zn", 0.8265, 0.1609, 0.3494], ["Zn", 0.2328, 0.8305, 0.1513], ["Al", 0.1745, 0.7552, 0.9274], ["Zn", 0.6239, 0.3831, 0.6785], ["O", 0.4265, 0.5205, 0.4255], ["Zn", 0.2181, 0.2831, 0.2361], ["O", 0.0915, 0.2704, 0.1487], ["Al", 0.5157, 0.9798, 0.3854], ["O", 0.0131, 0.4991, 0.2901], ["O", 0.696, 0.8736, 0.8888], ["O", 0.5678, 0.4588, 0.8133], ["O", 0.4882, 0.1607, 0.1595], ["O", 0.3196, 0.1926, 0.3407], ["Zn", 0.0764, 0.325, 0.6107], ["O", 0.0784, 0.8344, 0.0129], ["Zn", 0.8268, 0.1843, 0.6189]]}, "structure_after_r2scan": {"lattice_angstrom": [[12.231, -0.177, 0.018], [-0.177, 12.169, -0.307], [0.018, -0.307, 11.788]], "sites_fractional": [["Al", 0.596, 0.8081, 0.1807], ["O", 0.6944, 0.514, 0.09], ["O", 0.2847, 0.7527, 0.0267], ["Al", 0.7603, 0.7622, 0.3126], ["O", 0.5257, 0.1135, 0.39], ["O", 0.5311, 0.9339, 0.2271], ["O", 0.2589, 0.4197, 0.3106], ["O", 0.3795, 0.9229, 0.4073], ["Al", 0.9393, 0.6023, 0.3524], ["Al", 0.7449, 0.9643, 0.4964], ["O", 0.4605, 0.7303, 0.4483], ["O", 0.9435, 0.8752, 0.2107], ["O", 0.4357, 0.6143, 0.749], ["O", 0.9948, 0.7166, 0.4286], ["Al", 0.9944, 0.9352, 0.9344], ["O", 0.9334, 0.8539, 0.8236], ["O", 0.6635, 0.2157, 0.68], ["Al", 0.1163, 0.9718, 0.5263], ["Zn", 0.558, 0.1925, 0.5432], ["O", 0.1846, 0.8442, 0.4962], ["O", 0.9716, 0.4591, 0.0705], ["O", 0.9191, 0.3058, 0.591], ["Al", 0.0463, 0.3416, 0.0207], ["Al", 0.4079, 0.6191, 0.3639], ["Zn", 0.2886, 0.4258, 0.4709], ["Al", 0.4299, 0.7513, 0.7103], ["Al", 0.2825, 0.4357, 0.0252], ["Al", 0.0748, 0.5854, 0.7578], ["O", 0.0731, 0.0483, 0.8893], ["Zn", 0.551, 0.8319, 0.9451], ["Al", 0.3255, 0.7993, 0.4657], ["O", 0.1789, 0.9087, 0.2684], ["Al", 0.1838, 0.8075, 0.658], ["O", 0.8701, 0.5406, 0.4699], ["Zn", 0.8194, 0.7645, 0.8989], ["O", 0.3854, 0.5151, 0.9615], ["Zn", 0.7484, 0.0183, 0.944], ["O", 0.2102, 0.8327, 0.8079], ["O", 0.5689, 0.7638, 0.6505], ["Al", 0.0254, 0.1618, 0.8192], ["Zn", 0.4476, 0.2285, 0.0197], ["O", 0.7119, 0.5345, 0.6324], ["Zn", 0.667, 0.4993, 0.9346], ["Al", 0.4464, 0.99, 0.8468], ["Zn", 0.6572, 0.8983, 0.7298], ["Zn", 0.8419, 0.5718, 0.0996], ["Zn", 0.1797, 0.5568, 0.2734], ["O", 0.4, 0.1968, 0.5876], ["O", 0.0858, 0.6997, 0.1824], ["O", 0.8837, 0.9724, 0.0188], ["O", 0.276, 0.6789, 0.3645], ["Zn", 0.6223, 0.5659, 0.2265], ["Al", 0.5904, 0.7703, 0.4988], ["O", 0.3342, 0.0678, 0.8126], ["O", 0.7802, 0.4154, 0.819], ["O", 0.5628, 0.0266, 0.7642], ["O", 0.7592, 0.1076, 0.484], ["Zn", 0.197, 0.9952, 0.8016], ["O", 0.9204, 0.1132, 0.7288], ["O", 0.778, 0.9306, 0.6325], ["O", 0.1698, 0.3783, 0.9457], ["Al", 0.6146, 0.1586, 0.8057], ["Zn", 0.3816, 0.2113, 0.7508], ["O", 0.4505, 0.5732, 0.2248], ["O", 0.133, 0.2328, 0.7498], ["O", 0.1181, 0.4525, 0.7231], ["O", 0.9005, 0.6981, 0.0258], ["Zn", 0.3953, 0.6474, 0.0684], ["O", 0.6061, 0.9132, 0.4684], ["Zn", 0.9782, 0.3736, 0.2338], ["Al", 0.8127, 0.9643, 0.1495], ["Zn", 0.8251, 0.2813, 0.8738], ["O", 0.8629, 0.0565, 0.2608], ["Zn", 0.8886, 0.3839, 0.466], ["Zn", 0.0853, 0.5788, 0.052], ["O", 0.8602, 0.3184, 0.3214], ["O", 0.8364, 0.6445, 0.2638], ["Al", 0.4243, 0.4886, 0.8196], ["O", 0.9721, 0.2599, 0.9204], ["O", 0.2055, 0.3117, 0.5271], ["O", 0.1168, 0.6782, 0.6547], ["O", 0.7271, 0.1624, 0.8951], ["O", 0.0985, 0.9368, 0.667], ["O", 0.5814, 0.3506, 0.5396], ["O", 0.2247, 0.5336, 0.1159], ["O", 0.6435, 0.5088, 0.3847], ["Zn", 0.977, 0.6634, 0.5753], ["O", 0.529, 0.7407, 0.0671], ["Al", 0.5531, 0.0323, 0.1173], ["Al", 0.7311, 0.5707, 0.4889], ["Al", 0.4569, 0.1965, 0.2978], ["Zn", 0.6028, 0.621, 0.7333], ["O", 0.8103, 0.8833, 0.3907], ["Al", 0.5383, 0.4217, 0.4293], ["O", 0.1163, 0.6313, 0.8961], ["O", 0.209, 0.0749, 0.4977], ["O", 0.6171, 0.7213, 0.2906], ["Al", 0.99, 0.7793, 0.1128], ["Zn", 0.2654, 0.0151, 0.349], ["O", 0.3351, 0.3737, 0.7805], ["Al", 0.8066, 0.539, 0.7512], ["O", 0.6932, 0.0355, 0.1032], ["O", 0.7373, 0.8391, 0.1781], ["O", 0.4921, 0.9899, 0.9891], ["Al", 0.1928, 0.3606, 0.797], ["O", 0.3273, 0.7861, 0.6184], ["O", 0.7178, 0.7107, 0.4742], ["O", 0.5003, 0.2228, 0.8709], ["Al", 0.9264, 0.954, 0.3353], ["Zn", 0.399, 0.422, 0.2246], ["O", 0.9347, 0.5889, 0.7163], ["O", 0.4436, 0.8452, 0.8244], ["Al", 0.285, 0.1949, 0.501], ["O", 0.4943, 0.3345, 0.3143], ["O", 0.7305, 0.632, 0.8406], ["Zn", 0.9222, 0.9513, 0.7014], ["O", 0.3431, 0.3265, 0.0953], ["O", 0.0011, 0.9892, 0.4519], ["Zn", 0.1131, 0.7842, 0.3491], ["Zn", 0.8152, 0.1758, 0.3506], ["Zn", 0.2232, 0.8221, 0.15], ["Al", 0.1786, 0.7626, 0.9267], ["Zn", 0.6413, 0.3776, 0.6899], ["O", 0.4221, 0.5067, 0.4547], ["Zn", 0.2171, 0.2815, 0.2324], ["O", 0.0857, 0.2859, 0.1492], ["Al", 0.5108, 0.9692, 0.3757], ["O", 0.0343, 0.5045, 0.3154], ["O", 0.6956, 0.8694, 0.8863], ["O", 0.5645, 0.4608, 0.812], ["O", 0.4831, 0.153, 0.1565], ["O", 0.3133, 0.1828, 0.3378], ["Zn", 0.0703, 0.3163, 0.6158], ["O", 0.0799, 0.8447, 0.0092], ["Zn", 0.8221, 0.1781, 0.6243]]}, "run_times": ["r²SCAN and HSE06 on the channel in our DFT code, 2 runs (3 to 12 atoms): 8 to 30 s each on 16 vCPUs (AMD EPYC, Intel Xeon).", "melt, quench and vibrations of the glass with PET-MAD, 6 runs (135 atoms): 1,698 to 4,208 s each on 4 vCPUs (AMD EPYC, Intel Xeon).", "r²SCAN relaxation of the glass in our DFT code, 6 runs (135 atoms): 118 to 865 s each on 16 vCPUs (AMD EPYC, Intel Xeon).", "levels of the glass in our DFT code, once with HSE06 and twice with dielectric-dependent PBE0, 6 runs (135 atoms): 339 to 530 s each on 16 vCPUs (AMD EPYC).", "melt and quench of the film with PET-MAD, 16 runs (156 atoms): 2,722 to 3,542 s each on 4 vCPUs (AMD EPYC).", "relaxation of the sheet on the film with PET-MAD and D3, 16 runs (192 atoms): 444 to 958 s each on 4 vCPUs (AMD EPYC).", "r²SCAN+rVV10 relaxation of the stack in our DFT code, 16 runs (192 atoms): 67 to 152 s each on 16 vCPUs (AMD EPYC, Intel Xeon)."]}